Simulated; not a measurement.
{"formula": "KV6O11", "space_group": "P2_1", "property": "effective masses", "method": {"name": "r²SCAN+U without spin–orbit coupling or phonons, as the bare bands' conductivity masses, averaged over each edge's carriers at 300 K", "program": "The DFT code and BoltzTraP2 26.3.1"}, "notes": ["A carrier's mass is the harmonic mean over directions.", "The distance to the next band is the least at one k-point, among the states within 0.1 eV of the edge.", "A density-of-states mass is that of one band with both spins which would hold as many carriers.", "The moments are held in their order, which a real crystal may have lost at 300 K. Another order, even of nearly the same energy, can halve or double a heavy mass.", "These masses can depend strongly on the U, and with the same U two codes differed by a quarter in one of our tests. Real carriers in such a crystal may hop as small polarons, which are left out.", "Coordinates of k are in the reciprocal axes of the conventional cell.", "The remaining notes are on the crystal's structure and ground state.", "In our tests on oxides, the gap in r²SCAN with a U missed measured ones by 0.5 eV on average, and was about as often too wide as too narrow.", "r²SCAN+U can choose the wrong magnetic order, or give one to a crystal that really has none.", "With a U, an order of the d orbitals can distort a crystal far more than it really does."], "caution": "Some of these results are doubtful; see the notes after them.", "structure": {"cell": {"a": 5.724, "b": 13.165, "c": 5.804, "beta": 119.03}, "sites": [["K", "2a", 0.1682, 0, 0.3344], ["V", "2a", 0.0032, 0.2503, 0.4933], ["V", "2a", 0.0072, 0.7522, 0.0138], ["V", "2a", 0.167, 0.5018, 0.3343], ["V", "2a", 0.486, 0.2505, 0.4914], ["V", "2a", 0.4979, 0.6056, 0.9962], ["V", "2a", 0.4981, 0.8977, 0.9988], ["O", "2a", 0.1509, 0.673, 0.8322], ["O", "2a", 0.1619, 0.3259, 0.8343], ["O", "2a", 0.1623, 0.3399, 0.3161], ["O", "2a", 0.1697, 0.6632, 0.3304], ["O", "2a", 0.1997, 0.0003, 0.8559], ["O", "2a", 0.3225, 0.1733, 0.169], ["O", "2a", 0.325, 0.8262, 0.6435], ["O", "2a", 0.3323, 0.8258, 0.1691], ["O", "2a", 0.3338, 0.172, 0.6564], ["O", "2a", 0.3377, 0.4991, 0.6749], ["O", "2a", 0.3439, 0.5001, 0.1431]], "relaxed_in": "r²SCAN+U (U = 1 eV on V)", "starting_structure": "a calculated one from the Materials Project"}, "values": {"electron_mass_mₑ": 6.8, "electron_masses_by_direction_mₑ": {"along b": 4.9, "at 5° from a": 6.3, "at 5° from the normal to the ab plane": 12}, "electron_density_of_states_mass_mₑ": 3.2, "effective_density_of_conduction_states_at_300_K_per_cm3": 1.4e+20, "conduction_bottom_at": "zone-boundary point k = (0.5, 0, −0.5)", "distance_to_the_next_conduction_band_of_its_spin_eV": 0.0, "distance_to_the_conduction_bottom_of_the_other_spin_eV": 0.78, "hole_mass_mₑ": 4.7, "hole_masses_by_direction_mₑ": {"at 13° from the normal to the bc plane": 3.1, "at 13° from c": 4.1, "along b": 14}, "hole_density_of_states_mass_mₑ": 3.7, "effective_density_of_valence_states_at_300_K_per_cm3": 1.8e+20, "valence_top_at": "near k = (0.29, 0, 0.35)", "distance_to_the_next_valence_band_of_its_spin_eV": 0.0, "distance_to_the_valence_top_of_the_other_spin_eV": 2.19}, "ground_state": {"method": "r²SCAN+U", "program": "dft", "energy_above_hull_meV_per_atom": 10, "magnetic_order": "ferromagnetic"}, "notes_on_the_results": {"notes": ["HSE06 puts the valence top at zone-boundary point k = (0.5, 0, 0), so the holes' masses may differ from these.", "The gap of these bands, 0.42 eV, is well under HSE06's, 1.58, but HSE06 can overstate the gaps of such compounds, so either may be the nearer.", "The real crystal may be a metal, without these band edges.", "The remaining notes are on the crystal's structure and ground state.", "The crystal's structure is within 0.1 Å of space group Cmc2_1.", "The crystal's relaxation began in space group P6_3mc with 36 atoms in the primitive cell, and didn't keep that symmetry."], "on_the_method": {"known_error": "We have no test on magnets or on bands as narrow as its electrons' and holes', whose masses depend strongly on the functional and the U, and whose real carriers often hop as small polarons."}}, "run_times": {"this_property": ["r²SCAN+U single point with band energies, 6 runs (36 atoms, 144 k-points, spin-polarised): from 80 s (bands at 1 k-point) to 6.3 min (bands at 320 k-points) on 16 vCPUs (AMD EPYC), summing to 22 min.", "BoltzTraP2, band interpolation and Boltzmann transport (36 atoms, 18 bands, 344 irreducible k-points): 12 s on 4 vCPUs (AMD EPYC).", "Together these used 5.9 vCPU-hours."]}}